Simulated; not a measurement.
{"formula": "CaAl2Si3O10·3H2O", "space_group": "Cc", "property": "refractive index and optical absorption", "method": {"name": "r²SCAN by independent particles, moved to HSE06's gap, without excitons, local fields, phonons or spin–orbit coupling", "program": "dft", "known_error": "In our tests on 54 crystals with direct gaps over 1.2 eV, it missed the refractive index measured below the gap by 3% on average, while Abbe numbers were about a quarter too high, and absorption near the edge was often only half the measured."}, "notes": ["The onsets share the error of HSE06's gap. In our tests on 19 crystals other than halides to which it gave over 6 eV, HSE06 missed the measured gap, mostly an edge of absorption, by 0.65 eV on average, and was usually too narrow.", "The remaining notes are on the crystal's structure and ground state.", "The gap in r²SCAN is typically 20 to 30% too narrow, by our tests."], "structure": {"cell": {"a": 6.511, "b": 18.958, "c": 9.772, "beta": 109.06}, "sites": [["Ca", "4a", 0.0009, 0.1074, -0.0008], ["Al", "4a", 0.1884, 0.0327, 0.3822], ["Al", "4a", 0.2746, 0.2121, 0.5457], ["H", "4a", 0.0274, 0.3943, 0.3194], ["H", "4a", 0.0752, 0.4685, 0.3937], ["H", "4a", 0.3409, 0.3078, 0.2192], ["H", "4a", 0.3701, 0.2014, 0.9905], ["H", "4a", 0.4582, 0.1597, 0.1353], ["H", "4a", 0.4389, 0.2551, 0.3512], ["Si", "4a", 0.0811, 0.0824, 0.6479], ["Si", "4a", 0.109, 0.3798, 0.9449], ["Si", "4a", 0.4008, 0.3329, 0.7774], ["O", "4a", 0.0226, 0.2186, 0.4091], ["O", "4a", 0.0455, 0.0989, 0.2636], ["O", "4a", 0.1118, 0.0211, 0.5383], ["O", "4a", 0.1138, 0.0503, 0.8066], ["O", "4a", 0.1409, 0.4228, 0.3854], ["O", "4a", 0.1753, 0.3621, 0.7999], ["O", "4a", 0.2543, 0.145, 0.6629], ["O", "4a", 0.3253, 0.1729, 0.0585], ["O", "4a", 0.3313, 0.3887, 0.081], ["O", "4a", 0.3387, 0.2959, 0.6208], ["O", "4a", 0.4112, 0.3045, 0.3224], ["O", "4a", 0.4652, 0.049, 0.4179], ["O", "4a", 0.4766, 0.1867, 0.4738]], "relaxed_in": "r²SCAN", "starting_structure": "a measured one from the Crystallography Open Database"}, "values": {"refractive_index_at_long_wavelengths": 1.5, "electronic_permittivity": 2.26, "refractive_index_at_589_nm": 1.51, "refractive_index_at_589_nm_by_polarisation": {"at 14° from a": 1.5, "at 33° from c": 1.52, "along b": 1.52}, "birefringence_at_long_wavelengths": 0.015, "birefringence_at_589_nm": 0.016, "abbe_number": 80, "onset_of_direct_absorption_at_1_per_μm_eV": 7.55, "onset_above_band_gap_eV": 0.62, "onset_of_direct_absorption_at_10_per_μm_eV": 8.53, "direct_absorption_at_589_nm_per_μm": 0, "efficiency_of_an_ideal_solar_cell_0.5_μm_thick_by_direct_absorption_percent": 0.0}, "measured": ["Measured: refractive index 1.52 (scolecite, at 589 nm, mean index).", "Measured: refractive index 1.519 (scolecite, single crystal, at 589 nm).", "Measured: refractive index 1.52 (scolecite, at 589 nm, single value).", "Measured: refractive index 1.5 (scolecite, mean over the principal directions).", "Measured: size of the birefringence 0.007 (scolecite, at 589 nm).", "Measured: size of the birefringence 0.007 (scolecite, approximate)."], "ground_state": {"method": "r²SCAN", "program": "dft", "energy_above_hull_meV_per_atom": 8, "magnetic_order": "none"}, "notes_on_the_results": {"notes": ["Every transition is moved up by 1.15 eV, which makes the least direct gap 6.93 eV, as in HSE06. That is also its band gap.", "The transition across r²SCAN's least direct gap, at Γ, is forbidden or nearly so: its Kane energy 2|p|²/m is under 0.01 eV. The first transition at that point whose mean Kane energy is 1 eV or more lies 1.32 eV higher.", "Direct absorption that is under 1 per μm, but can still matter in a thick piece, begins at the least direct gap of 6.93 eV.", "Some polarisation reaches 1 per μm at 7.45 eV, and at 7.82 eV all of them do, a spread of 0.37 eV. The first polarisation lies at 16° from c and the last at 53° from a, 72° apart.", "Up to 14 eV, the mean ε₂, smoothed, has a peak of 2.4 at 12.1 eV."]}, "run_times": {"this_property": ["HSE06 single point with band energies (50 atoms, 10 k-points, bands at 5 k-points): 92 s on 16 vCPUs (AMD EPYC).", "r²SCAN single point with independent-particle optics, 2 runs (50 atoms, 36 k-points): 35 s (1 k-point for the optics, 103 empty bands) and 9.8 min (149 empty bands) on 16 vCPUs (AMD EPYC).", "Together these used 3.2 vCPU-hours."]}}